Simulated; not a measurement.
{"formula": "GeNb2Se6", "space_group": "C2/m", "property": "Bader charges", "method": {"name": "r²SCAN+rVV10, with Bader's analysis of the density", "program": "our DFT code", "known_error": "In our tests on over 100 crystals, our DFT code's and VASP's mean charges of an element differed by 0.01 e in the median, and by about 0.3 e at most, in perchlorates, where our DFT code's match a calculation with all the electrons."}, "notes": ["A Bader charge is not an oxidation state: in a salt it's usually smaller, and in an alloy it also counts how the atoms share the space.", "Our own script averages the atoms' charges, and gives any maximum of the density on a bond between two like atoms of a non-metal or metalloid to those atoms.", "Electrons between the atoms, as in an electride, count as an atom's unless the density has a maximum there."], "structure": {"cell": {"a": 12.516, "b": 3.356, "c": 10.666, "beta": 112.45}, "sites": [["Ge", "2a", 0, 0, 0], ["Nb", "4i", 0.3113, 0, 0.7017], ["Se", "4i", 0.018, 0, 0.257], ["Se", "4i", 0.2284, 0, 0.1352], ["Se", "4i", 0.3415, 0, 0.4574]], "relaxed_in": "r²SCAN+rVV10", "starting_structure": "a calculated one from the Alexandria database"}, "values": {"mean_charges_e": {"Ge": 0.53, "Nb": 1.66, "Se": -0.64}, "mean_basin_volumes_Å3": {"Ge": 20.6, "Nb": 13.1, "Se": 26.7}}, "ground_state": {"method": "r²SCAN+rVV10", "program": "our DFT code", "energy_above_hull_meV_per_atom": 122, "magnetic_order": "none"}, "run_times": {"this_property": ["Our DFT code, r²SCAN+rVV10 single point with Bader charges (9 atoms, 432 k-points): 15 s on 16 vCPUs (AMD EPYC)."]}}